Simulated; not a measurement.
{"formula": "Zn2Ni3O8", "space_group": "P6_3mc", "property": "relaxed structure and formation energy", "method": {"name": "r²SCAN+U (U = 2.4 eV on Ni)", "program": "dft", "known_error": "On oxides and halides with a U in our tests, it missed measured formation enthalpies by 0.03 eV per atom and volumes by 1% on average. Its competing phases and elements may have used any of our builds. Put on one zero, their energies agreed within 0.13 meV per atom in nine of ten, but about one magnetic run in fifty ended in another state."}, "notes": ["A learned potential took the relaxation's first steps, and DFT finished it. No distortion of lower symmetry was looked for, except any that an order of spins or orbitals brings, so the crystal may be unstable against one.", "The hull is built from a list of measured and predicted phases of these elements, in the same method. Most of those were relaxed by a learned potential and then loosely by DFT, which in a few left the potential's cell as it was.", "The energies of the metals with a U, and of O₂, F₂ and Cl₂, each have a shift that is fitted to measured formation enthalpies.", "A label such as Zn1 counts that element's sites, in the structure's order.", "The formation energy is relative to hcp Zn, Ni's fitted energy and O₂'s fitted energy.", "The relaxed crystal is itself among the listed phases, one from the Materials Project.", "In a compound of low-spin Fe, Co or Ni without moments, the gap in r²SCAN+U can be too wide as well as too narrow."], "caution": "Some of these results are doubtful; see the notes after them.", "values": {"formation_energy_eV_per_atom": -1.015, "energy_above_hull_meV_per_atom": 104, "band_gap_eV": 0.61, "gap_is_direct": false, "least_direct_gap_eV": 0.76, "density_g_per_cm3": 5.74, "volume_Å3_per_atom": 9.68, "magnetic_order": "none", "dimensions_of_bonding": 3, "is_polar": true, "nearest_neighbours_Å": {"Ni–O": 1.84, "Zn–O": 1.89}, "neighbours": {"Zn1": "4 O (3 at 1.89 and 1 at 2.01 Å) [ZnO₄ tetrahedron, angles 105 to 113°]", "Zn2": "6 O (3 at 1.99 and 3 at 2.13 Å) [ZnO₆ octahedron, angles 72 to 99°]", "Ni": "6 O at 1.84 to 1.91 Å [NiO₆ octahedron, angles 82 to 98°]", "O1": "3 Ni at 1.86 Å", "O2": "3 Ni at 1.91 Å and 1 Zn at 2.01 Å", "O3": "2 Ni at 1.84 Å and 1 Zn at 1.99 Å", "O4": "2 Zn at 1.89 and 2.13 Å and 2 Ni at 1.89 Å"}, "shortest_distances_of_other_pairs_Å": {"Ni–Ni": 2.79, "Zn–Ni": 3.1, "Zn–Zn": 3.43}, "lowest_mixture_of_other_formulas": [{"formula": "ZnNi2O4", "space_group": "I4_1/a", "share_of_atoms": 0.808, "formation_energy_eV_per_atom": -1.222, "structure_is_from": "the Materials Project"}, {"formula": "O2", "share_of_atoms": 0.115}, {"formula": "ZnO", "space_group": "P6_3mc", "share_of_atoms": 0.077, "formation_energy_eV_per_atom": -1.71, "structure_is_from": "the Materials Project"}], "energy_above_that_mixture_meV_per_atom": 104}, "structure": {"cell": {"a": 5.658, "c": 9.08}, "sites": [["Zn", "2b", "1/3", "2/3", 0], ["Zn", "2b", "1/3", "2/3", 0.384], ["Ni", "6c", 0.1647, 0.8353, 0.6728], ["O", "2a", 0, 0, 0.0706], ["O", "2b", "1/3", "2/3", 0.7782], ["O", "6c", 0.1554, 0.8446, 0.2786], ["O", "6c", 0.4813, 0.5187, 0.5554]], "relaxed_in": "r²SCAN+U (U = 2.4 eV on Ni)", "before_relaxation": {"source": "a calculated one from the Alexandria database", "space_group": "P6_3mc", "cell": {"a": 5.774, "c": 9.13}, "sites": [["Zn", "2b", "1/3", "2/3", 0], ["Zn", "2b", "1/3", "2/3", 0.3818], ["Ni", "6c", 0.1655, 0.8345, 0.6707], ["O", "2a", 0, 0, 0.0664], ["O", "2b", "1/3", "2/3", 0.7786], ["O", "6c", 0.1551, 0.8449, 0.2769], ["O", "6c", 0.4808, 0.5192, 0.5529]]}}, "notes_on_the_results": {"notes": ["With a gap as narrow as this crystal's, r²SCAN+U can put the wrong valley lowest, as it does in Ge.", "Through its 4 O, Zn1 shares corners with 3 Zn (Zn–O–Zn 118°) and 9 Ni. Through its 6 O, Zn2 shares edges with 3 Ni, and corners with 3 Zn (Zn–O–Zn 118°) and 6 Ni. Through its 6 O, Ni shares edges with 1 Zn and 4 Ni, and corners with 5 Zn.", "Another structure of this formula, one from the Materials Project in space group C2/m, lies 22 meV per atom below the crystal. That structure has a formation energy of −1.037 eV per atom and 9.7 Å³ per atom, and is listed with 13 atoms in its primitive cell. On its own mesh of k-points, that structure's gap is 1.1 eV in r²SCAN+U.", "No lower state came from starting with parallel spins.", "Occupations of the d shells' natural orbitals, out of 1 for each spin, with U = 2.4 eV on Ni: Ni, 1.00, 0.99 × 2, 0.55, 0.51 in both spins.", "The band gap is indirect, from Γ to M. The least direct gap lies at M."]}, "run_times": {"relaxation_and_ground_state": ["The learned potential PET-OMat, first guess at the structure, which DFT may not use (26 atoms): 12 s on 4 vCPUs (Intel Xeon).", "r²SCAN+U single point, 11 runs (26 atoms): from 20 s (100 k-points, light settings) to 1.7 min (48 k-points, spin-polarised) on 4 vCPUs (AMD EPYC), summing to 10 min.", "r²SCAN+U relaxation (26 atoms, 100 k-points, 6 steps): 17 s on 16 vCPUs (AMD EPYC).", "r²SCAN+U search for the lowest filling of the orbitals (26 atoms, 18 k-points, spin-polarised, light settings): 95 s on 4 vCPUs (AMD EPYC).", "r²SCAN+U single point with band energies (26 atoms, 196 k-points, bands at 65 k-points): 34 s on 16 vCPUs (AMD EPYC).", "r²SCAN+U single point with band energies (26 atoms, 196 k-points, bands at 8 k-points): 41 s on 4 vCPUs (AMD EPYC).", "Together these used 65 vCPU-minutes."]}}